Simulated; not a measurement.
{"formula": "NaTl2PaBr8", "space_group": "P2/m", "property": "band gap", "method": {"name": "HSE06, without phonons or spin–orbit coupling, but for the values that name the coupling", "program": "dft", "known_error": "In our three tests on gaps that end in an empty f level, HSE06 without spin–orbit coupling lay 0 to 1.1 eV above the measured optical gap."}, "notes": ["The change that spin–orbit coupling makes to the gap is from HSE06 made self-consistent with it.", "In our tests on five halides of Tl or Pb, HSE06's gap with the coupling was 0.4 to 1.0 eV narrower than the measured one.", "Coordinates of k are in the reciprocal axes of the conventional cell.", "The remaining notes are on the crystal's structure and ground state.", "Few compounds of Pa have been made, so a missing competing phase is likelier than usual."], "caution": "The crystal's structure or ground state is in some doubt; see the notes after the results.", "values": {"band_gap_eV": 2.03, "gap_type": "direct", "valence_top_at": "zone-boundary point k = (0.5, 0, 0)", "conduction_bottom_at": "zone-boundary point k = (0.5, 0, 0)", "least_direct_gap_eV": 2.03, "band_gap_with_spin_orbit_eV": 1.84, "gap_type_with_spin_orbit": "indirect, but nearly direct", "least_direct_gap_with_spin_orbit_eV": 1.87}, "structure": {"cell": {"a": 6.587, "b": 8.733, "c": 7.693, "beta": 89.95}, "sites": [["Na", "1a", 0, 0, 0], ["Tl", "2l", 0.5, 0.2352, 0.5], ["Pa", "1b", 0, 0.5, 0], ["Br", "2m", 0.2467, 0, 0.3064], ["Br", "2n", 0.1904, 0.5, 0.3091], ["Br", "4o", 0.2525, 0.277, 0.88]], "relaxed_in": "r²SCAN+rVV10", "starting_structure": "a calculated one from the Alexandria database"}, "ground_state": {"method": "r²SCAN+rVV10", "program": "dft", "energy_above_hull_meV_per_atom": 67, "band_gap_eV": 1.02, "band_gap_with_spin_orbit_eV": 0.89, "magnetic_order": "none"}, "notes_on_the_results": {"notes": ["The conduction bands are as low at the zone-boundary point k = (0.5, 0, 0.5), to within 0.01 eV.", "The coupling changes the ground state's gap by at most a third, and on average narrows its direct gaps by under a third of the least one, so the bands are taken not to be inverted by it.", "The remaining notes are on the crystal's structure and ground state.", "The crystal's strongest bonds, judged by their lengths, formed layers before its relaxation, and now form a three-dimensional network.", "Started from a learned potential's guess instead, DFT relaxes the crystal into another form, with space group P2/m and 37.12 Å³ per atom, which is 5 meV per atom lower, and which the energy above the hull doesn't count."]}, "run_times": {"this_property": ["HSE06 single point with band energies (12 atoms, 36 k-points, bands at 7 k-points): 2.9 min on 32 vCPUs (Intel Xeon).", "HSE06 single point with band energies, 2 runs (12 atoms): 2.1 min (24 k-points, bands at 5 k-points) and 2.2 min (12 k-points, bands at 7 k-points) on 16 vCPUs (Intel Xeon).", "HSE06+SOC single point with band energies (12 atoms, 24 k-points, bands at 2 k-points): 18 min on 32 vCPUs (Intel Xeon).", "Together these used 12 vCPU-hours."]}}